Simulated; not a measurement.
{"material": "amorphous As₆Se₆₈S₂₆", "family": "infrared chalcogenide glasses", "design": {"base": "Se", "second": "S", "second_percent": 26, "third": "As", "third_percent": 6, "fourth": null, "fourth_percent": 0}, "nominal_atomic_percent": {"As": 6.0, "S": 26.0, "Se": 68.0}, "method": "One cell of this glass, which learned potentials quenched from the melt and DFT then relaxed. One cell's values scatter about the glass's. The melts were cooled under a load, which was chosen to bring six trial glasses near their measured densities. So fast a quench leaves more disorder than a real glass has, and the composition may really crystallise or unmix. VASP then calculated the cells in r²SCAN+rVV10 at one k-point, without spin. A cell counts as relaxed if no force is over 0.15 eV/Å. A learned potential proposes how the ions follow a strain or a field, and directions in which it slides are pinned. That can leave one cell's modulus a fifth too high. The moduli are Voigt's averages, an upper bound. Neighbours are counted within 0.4 Å of the sum of their covalent radii but not across four-membered rings, and their means are over the atoms. The mean bond length averages each kind of bond's median. The formation energy is from the elements' crystals and molecules, whose runs had their own cutoff and k-meshes, with no correction. The electrons' responses are plain r²SCAN's. The spectrum is of independent electrons on a finer mesh, with the empty bands raised by HSE06's shift. Tauc's line is fitted where α is 100,000 to 400,000 per cm. The index is at 1550 nm, from that spectrum alone. The index leaves out the defects' absorption, below the Tauc gap or under 0.25 eV in r²SCAN. A nearly gapless cell's index can be a fifth from the others'.", "check_against_measurements": {"summary": "Against measurements on chalcogenide films and glasses, this method's mean error, and its root-mean-square error in a change, were: density 3% low and 4% (32 cases, and 1 with no value); Young's modulus 14% low and 20% (32 cases); index 7% high and 11% (18 cases); dielectric constant κ 4% high and 24% (8 cases, and 2 with no value); Tauc gap 22% low and 29% (27 cases). Over amorphous materials of all sorts, they were 1% high and 2% for 50 bond lengths, and 1% high and 13% for 53 coordination numbers. Between like materials the Tauc gap did no better than predicting no change. There were too few cases to judge dielectric constant κ. No formation energy or thermal conductivity was compared.", "properties": {"density": {"bar": "met", "least_change_taken_as_resolved": "10%"}, "Young's modulus": {"bar": "missed, with an error in a change of 20%, against a bar of 13% and 44% for predicting no change", "least_change_taken_as_resolved": "22%"}, "refractive index": {"bar": "missed, with an error in a change of 11%, against a bar of 3.5% and 22% for predicting no change", "least_change_taken_as_resolved": "13%"}, "mean bond length": {"bar": "missed, with an error in a change of 2.7% among films, against a bar of 2% and 22% for predicting no change", "least_change_taken_as_resolved": "4%"}, "mean coordination number": {"bar": "missed, with an error in a change of 13% (15% among films), against a bar of 10% and 69% for predicting no change", "least_change_taken_as_resolved": "17%"}}, "failed": {"Tauc gap, between like materials": "an error in a change of 29%, against a bar of 9% and 24% for predicting no change"}}, "atoms_in_the_cell": {"As": 6, "S": 26, "Se": 68}, "density_g_per_cm3": 3.638, "youngs_modulus_gpa": 10.128, "mean_coordination": 2.06, "mean_bond_length_angstrom": 2.294, "formation_energy_ev_per_atom": 0.084, "bulk_modulus_gpa": 9.311, "shear_modulus_gpa": 3.84, "failures": [], "structure_from_the_learned_potential": {"cubic_cell_side_angstrom": 14.36, "positions_angstrom": {"As": [[12.47, 10.572, 8.968], [12.946, 11.597, 1.283], [3.141, 12.2, 10.878], [3.181, 6.993, 9.711], [6.26, 6.443, 8.456], [8.071, 14.008, 9.672]], "S": [[11.68, 3.254, 1.71], [3.267, 9.943, 10.559], [13.343, 8.835, 3.474], [3.304, 8.078, 7.68], [12.147, 3.845, 7.02], [10.186, 12.31, 13.641], [0.287, 12.897, 2.103], [9.647, 5.342, 12.541], [6.952, 12.463, 13.086], [0.515, 2.967, 9.577], [1.316, 12.319, 13.571], [1.959, 12.191, 1.133], [6.74, 1.991, 5.246], [3.14, 1.957, 2.182], [9.437, 6.021, 1.968], [0.882, 2.791, 13.208], [9.328, 11.509, 2.482], [10.161, 2.212, 2.591], [1.725, 9.271, 11.716], [10.65, 12.945, 5.528], [12.76, 5.787, 14.196], [4.778, 1.539, 5.261], [12.397, 7.342, 12.939], [5.077, 9.24, 2.225], [9.992, 7.666, 2.974], [6.482, 11.059, 6.413]], "Se": [[4.319, 12.66, 8.825], [12.426, 8.307, 9.785], [11.685, 13.488, 0.359], [11.704, 2.145, 5.702], [4.384, 3.388, 1.114], [0.58, 4.772, 10.884], [7.463, 9.027, 0.114], [5.796, 9.085, 5.723], [5.314, 2.033, 13.684], [9.007, 8.585, 12.782], [9.818, 3.119, 4.562], [6.948, 1.555, 10.682], [8.072, 4.981, 9.101], [14.035, 10.809, 13.64], [8.069, 3.457, 0.312], [7.557, 4.792, 12.778], [13.627, 1.326, 13.766], [3.616, 0.558, 9.05], [4.919, 7.185, 1.45], [1.021, 4.071, 4.143], [0.336, 1.437, 6.684], [3.426, 6.064, 2.853], [4.431, 0.556, 3.269], [7.703, 5.123, 3.242], [7.998, 10.606, 7.951], [13.494, 7.29, 5.058], [10.416, 6.805, 4.989], [12.638, 12.059, 5.875], [10.518, 13.146, 3.322], [5.597, 1.741, 8.755], [2.254, 9.643, 4.683], [12.985, 1.925, 9.906], [11.187, 9.004, 13.78], [9.077, 0.695, 7.746], [11.372, 3.446, 9.044], [7.785, 0.106, 5.894], [8.103, 6.3, 5.252], [13.423, 1.851, 1.673], [3.653, 0.479, 13.289], [10.22, 0.003, 10.759], [0.475, 10.82, 8.639], [6.788, 9.071, 3.6], [2.767, 8.452, 13.53], [3.237, 11.778, 4.399], [2.16, 1.598, 11.855], [13.268, 5.14, 4.115], [9.203, 1.86, 13.394], [12.119, 9.926, 6.696], [0.3, 6.218, 0.927], [2.353, 13.131, 6.007], [10.066, 8.196, 9.808], [10.685, 3.356, 12.217], [0.911, 6.378, 9.197], [0.863, 12.613, 10.142], [6.742, 7.916, 10.376], [6.559, 10.183, 9.769], [1.553, 3.471, 6.314], [9.57, 6.525, 8.163], [2.659, 6.57, 6.214], [10.816, 12.223, 11.53], [4.491, 5.025, 9.276], [4.511, 5.767, 4.944], [1.036, 9.136, 2.75], [0.702, 0.108, 4.854], [5.936, 10.627, 13.47], [7.198, 12.203, 2.364], [1.989, 6.24, 13.623], [6.92, 13.733, 0.648]]}}, "structure_relaxed_by_dft": {"cubic_cell_side_angstrom": 14.481, "positions_angstrom": {"As": [[12.525, 10.469, 9.053], [12.962, 11.542, 1.295], [3.044, 12.246, 10.976], [3.152, 7.014, 9.684], [6.245, 6.418, 8.527], [8.216, 14.191, 9.744]], "S": [[11.817, 3.462, 1.68], [3.234, 9.97, 10.703], [13.562, 8.813, 3.687], [3.442, 8.14, 7.695], [12.258, 3.886, 6.99], [10.248, 12.674, 13.782], [0.099, 12.87, 2.286], [9.813, 5.318, 12.721], [7.112, 12.708, 13.39], [0.468, 3.099, 9.649], [1.131, 12.523, 13.805], [1.803, 12.431, 1.222], [6.899, 1.714, 5.082], [3.225, 2.148, 2.181], [9.37, 6.272, 1.847], [0.978, 2.983, 13.262], [9.512, 11.691, 2.646], [10.416, 2.217, 2.489], [1.707, 9.265, 11.848], [10.947, 13.108, 5.632], [12.697, 6.249, 14.382], [4.876, 1.596, 5.283], [12.441, 7.675, 12.947], [5.132, 9.329, 2.291], [9.991, 7.767, 2.994], [6.316, 10.976, 6.561]], "Se": [[4.294, 12.701, 8.948], [12.427, 8.141, 9.711], [11.964, 13.555, 0.351], [11.947, 2.122, 5.699], [4.663, 3.364, 1.114], [0.477, 4.974, 10.875], [7.528, 9.223, 0.111], [5.902, 8.985, 5.718], [5.428, 1.955, 13.746], [8.966, 8.576, 12.887], [9.987, 2.873, 4.545], [7.028, 1.613, 10.71], [8.11, 5.0, 9.156], [14.223, 10.767, 13.907], [8.205, 3.435, 0.246], [7.658, 4.874, 12.886], [13.921, 1.511, 14.003], [3.683, 0.522, 9.144], [5.017, 7.296, 1.473], [1.138, 4.083, 4.163], [0.421, 1.535, 6.799], [3.552, 6.111, 2.882], [4.185, 0.593, 3.42], [7.807, 5.125, 3.165], [7.871, 10.631, 8.084], [13.727, 7.305, 5.293], [10.531, 6.666, 4.899], [12.87, 12.091, 5.99], [10.78, 13.31, 3.438], [5.673, 1.661, 8.782], [2.389, 9.713, 4.78], [13.09, 2.007, 9.961], [11.153, 9.405, 13.506], [9.091, 0.689, 7.713], [11.407, 3.388, 8.962], [7.803, 14.339, 5.934], [8.229, 6.198, 5.179], [13.683, 2.228, 1.713], [3.64, 0.54, 13.417], [10.424, 0.016, 10.723], [0.417, 10.763, 8.758], [6.892, 9.143, 3.604], [2.788, 8.5, 13.697], [3.215, 11.914, 4.502], [2.187, 1.687, 11.953], [13.522, 5.17, 4.314], [9.367, 1.864, 13.501], [12.21, 9.958, 6.73], [0.104, 6.64, 1.003], [2.198, 13.184, 6.13], [10.069, 8.148, 9.884], [10.695, 3.418, 12.123], [0.876, 6.474, 9.103], [0.762, 12.607, 10.199], [6.701, 7.871, 10.463], [6.476, 10.154, 9.912], [1.813, 3.4, 6.276], [9.496, 6.602, 8.144], [2.783, 6.669, 6.185], [10.821, 12.373, 11.667], [4.413, 5.001, 9.268], [4.618, 5.751, 4.952], [1.129, 9.115, 2.913], [0.542, 0.072, 5.03], [6.054, 10.847, 13.597], [7.392, 12.383, 2.561], [1.862, 6.38, 13.913], [7.023, 13.908, 0.846]]}}, "run_times": ["melt and quench on a learned NEP in LAMMPS, and an anneal on PET-MAD-S 1.6, 6 runs (100 atoms): 668 to 1,031 s each on 4 vCPUs (AMD EPYC, Intel Xeon).", "r²SCAN+rVV10 relaxation in VASP, 6 runs (100 atoms): 911 to 3,274 s each on 16 vCPUs (AMD EPYC, Intel Xeon).", "r²SCAN response to a field in VASP, with no result, 2 runs: 160 to 6,026 s each on 16 vCPUs (AMD EPYC).", "r²SCAN+rVV10 elastic constants in VASP, 5 runs (100 atoms): 1,025 to 2,271 s each on 16 vCPUs (AMD EPYC, Intel Xeon).", "HSE06 levels in VASP, 4 runs (100 atoms): 194 to 1,379 s each on 16 vCPUs (AMD EPYC, Intel Xeon).", "r²SCAN optical spectrum in VASP, 4 runs (100 atoms): 818 to 1,183 s each on 16 vCPUs (AMD EPYC).", "r²SCAN response to a field in VASP, 2 runs (100 atoms): 1,412 to 2,780 s each on 16 vCPUs (AMD EPYC, Intel Xeon).", "r²SCAN+rVV10 force constants in VASP, 2 runs (100 atoms): 685 to 1,378 s each on 16 vCPUs (Intel Xeon).", "r²SCAN+rVV10 elastic constants in VASP, with no result: 411 s on 16 vCPUs (AMD EPYC)."]}